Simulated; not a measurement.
{"formula": "Hf4RhGa3", "space_group": "Pmm2", "property": "Bader charges", "method": {"name": "r²SCAN, with Bader's analysis of the density", "program": "our DFT code", "known_error": "In our tests on over 100 crystals, our DFT code's and VASP's mean charges of an element differed by 0.01 e in the median, and by about 0.3 e at most, in perchlorates, where our DFT code's match a calculation with all the electrons."}, "notes": ["Sites are numbered by element in the order of the structure's list, and are given only where an element's atoms differ by 0.05 e or more.", "A Bader charge is not an oxidation state: in a salt it's usually smaller, and in an alloy it also counts how the atoms share the space.", "Our own script averages the atoms' charges, and gives any maximum of the density on a bond between two like atoms of a non-metal or metalloid to those atoms.", "Electrons between the atoms, as in an electride, count as an atom's unless the density has a maximum there.", "The values leave out spin–orbit coupling."], "values": {"mean_charges_e": {"Hf": 1.45, "Rh": -1.9, "Ga": -1.3}, "charges_of_unlike_sites_e": {"Hf1": 1.48, "Hf2": 1.35, "Hf3": 1.38, "Hf4": 1.6, "Ga1": -1.25, "Ga2": -1.33, "Ga3": -1.33}, "mean_basin_volumes_Å3": {"Hf": 15.5, "Rh": 23.6, "Ga": 20.5}}, "structure": {"cell": {"a": 3.771, "b": 3.841, "c": 10.163}, "sites": [["Hf", "1a", 0, 0, 0], ["Hf", "1b", 0, 0.5, 0.2952], ["Hf", "1c", 0.5, 0, 0.5023], ["Hf", "1d", 0.5, 0.5, 0.7873], ["Rh", "1a", 0, 0, 0.7384], ["Ga", "1b", 0, 0.5, 0.5654], ["Ga", "1c", 0.5, 0, 0.2274], ["Ga", "1d", 0.5, 0.5, 0.0693]], "relaxed_in": "r²SCAN", "starting_structure": "a calculated one from the Alexandria database"}, "ground_state": {"method": "r²SCAN", "program": "our DFT code", "energy_above_hull_meV_per_atom": 51, "magnetic_order": "none"}, "run_times": {"this_property": ["Our DFT code, r²SCAN single point with Bader charges (8 atoms, 616 k-points): 72 s on 4 vCPUs (AMD EPYC)."]}}